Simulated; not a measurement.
{"formula": "KF·2H2O", "space_group": "Pmc2_1", "property": "surface energy and band edges", "of": {"face": "(0 1 0)", "termination": "FH2, with H at 0.22 Å beneath it as cut"}, "method": {"name": "r²SCAN+rVV10 on a slab, with HSE06 for the band edges that are marked so", "program": "dft", "known_error": "In our tests on ten faces, ionisation energies were on average 0.4 eV off in HSE06 and 0.8 in r²SCAN, and up to 1.1 and 1.7 too low (MgO), and seven faces' affinities 0.3 and 0.4 eV off on average, and up to 0.9 and 1.2; the surface energy is untested."}, "notes": ["Layers, chains or molecules can stay where the learned potential left them, with forces under the limit, so the outer atoms' moves are unsure.", "The cut breaks only long contacts, 17.1 H–F (1.70 to 1.74 Å) per nm², for the two new faces together.", "The slab is bare and stoichiometric. A learned potential (PET-OMat) chose its cut and starting positions, from which r²SCAN+rVV10 relaxed it, with its middle held. A reconstruction may have been missed.", "The remaining notes are on the crystal's structure and ground state.", "The gap in r²SCAN+rVV10 is typically 20 to 30% too narrow, by our tests."], "caution": "Some of these results are doubtful; see the notes after them.", "values": {"surface_energy_J_per_m2": 0.39, "ionisation_energy_eV": 6.17, "electron_affinity_eV": 0.31, "ionisation_energy_hse06_eV": 7.12, "electron_affinity_hse06_eV": -0.15, "tensile_surface_stress_averaged_over_directions_N_per_m": 0.7, "outer_atoms_move_out_from_slab_middle_A": {"H": -0.45, "F": -1.34}}, "structure": {"cell": {"a": 4.054, "b": 5.099, "c": 8.654}, "sites": [["K", "2a", 0, 0.1093, 0], ["O", "2a", 0, 0.3009, 0.2903], ["O", "2b", 0.5, 0.2068, 0.6048], ["H", "2b", 0.5, 0.2739, 0.7106], ["H", "2b", 0.5, 0.3621, 0.5386], ["H", "4c", 0.1906, 0.4054, 0.3228], ["F", "2b", 0.5, 0.4028, 0.893]], "relaxed_in": "r²SCAN+rVV10", "starting_structure": "a calculated one from the Materials Project", "slab": {"atoms": 64, "thickness_A": 20.4, "surface_cell": {"a": 4.05, "b": 8.65, "gamma": 90.0}}}, "ground_state": {"method": "r²SCAN+rVV10", "program": "dft", "energy_above_hull_meV_per_atom": 0, "magnetic_order": "none"}, "notes_on_the_results": {"notes": ["Relaxing moves F atoms by up to 2.1 Å, so the values are of a face that has rearranged, and may no longer end as it was cut."]}, "run_times": {"this_property": ["The learned potential PET-OMat, first guess at the structure, which DFT may not use (16 atoms): 10 s on 4 vCPUs (AMD EPYC).", "The learned potential PET-OMat, screening and relaxations of candidate slabs, 3 runs (at most 128 atoms): from 3.2 min (1 face) to 9.7 min (12 faces) on 16 vCPUs, summing to 18 min.", "r²SCAN+rVV10 relaxation in a fixed cell, 7 runs (cell with vacuum): from 20 s (48 atoms, 8 k-points, 7 steps) to 76 s (48 atoms, 8 k-points, 13 steps) on 16 vCPUs, summing to 4.4 min.", "r²SCAN+rVV10 single point, 10 runs (cell with vacuum): from 10 s (48 atoms, 15 k-points) to 45 s (80 atoms, 12 k-points) on 16 vCPUs, summing to 3.6 min.", "r²SCAN+rVV10 single point, 4 runs: from 8 s (16 atoms, 75 k-points) to 37 s (48 atoms, 6 k-points, cell with vacuum) on 4 vCPUs (Intel Xeon), summing to 64 s.", "r²SCAN+rVV10 single point with band energies, 3 runs (cell with vacuum): from 46 s (64 atoms, 15 k-points, bands at 26 k-points) to 73 s (80 atoms, 12 k-points, bands at 29 k-points) on 16 vCPUs (AMD EPYC), summing to 2.8 min.", "r²SCAN+rVV10 single point with band energies, 2 runs (16 atoms, bands at 1 k-point): 13 s (40 k-points) and 14 s (32 k-points) on 4 vCPUs (Intel Xeon).", "HSE06 single point (16 atoms, 32 k-points): 9 s on 16 vCPUs (AMD EPYC).", "HSE06 single point, 3 runs (cell with vacuum): from 33 s to 42 s (both of those: 48 atoms, 6 k-points) on 16 vCPUs (AMD EPYC), summing to 1.9 min.", "Together these used 8.2 vCPU-hours.", "These runs were for 4 cuts of its faces together."]}}